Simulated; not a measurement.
{"series": "Ions by the loss of F from TaF2Clₙ, in the gas", "what_changes": "the number of Cl ligands, n", "about": "These values are gathered from the members' own records, and the series may have further members that aren't given here. A pair of members is compared in the methods that have both. The methods disagree on it if two put it in opposite orders, each by more than any stated margin, and it's otherwise too close to tell if one is within that margin. Signs are counted likewise. A percentage is null where the mean size is within the margin. Agreement between methods doesn't show that they're right.", "quantities": [{"quantity": "the threshold at 0 K of dissociative attachment, with the electron on what is lost, in eV", "methods_and_checks": ["A threshold is the least energy that an electron has to bring for the parts at rest, with no barrier or resonance calculated, and a negative one means that the step gives out energy. Single points in PySCF, in a triple-zeta basis with diffuse functions (quadruple zeta for CCSD(T)), on ωB97X-D3(BJ) structures, with a shared spin–orbit shift and, unless the value is vertical, zero-point energy. A member may never have been made. Each ion has the lowest form that any start reached. Other isomers weren't searched for, and may lie lower. Thresholds of attachment aren't checked against measurements."], "members": [{"member": "e⁻ + TaF2 → TaF + F⁻", "note": "The methods disagree on the spin of TaF2: the doublet is lower in ωB97M-V, by up to 0.05 eV. The relaxed TaF2 is taken as the quartet in every method. In the reference determinant of CCSD(T), TaF is a mixture of spins (⟨S²⟩ is 2.16, against 2.00 for a pure triplet), which makes CCSD(T) and B2GP-PLYP-D3(BJ) less sure.", "ωB97M-V": 3.04, "PBE0-D3(BJ)": 3.43, "r²SCAN-D4": 3.68, "B2GP-PLYP-D3(BJ)": 3.25, "CCSD(T)": 3.11}, {"member": "e⁻ + TaF2Cl2 → TaFCl2 + F⁻", "note": "The triplet of TaFCl2 lies too close to its singlet to be sure of its spin. In ωB97M-V, TaFCl2 is a mixture of spins (⟨S²⟩ is 0.29, against 0.00 for a pure singlet), and no energy is corrected for that.", "ωB97M-V": 2.44, "PBE0-D3(BJ)": 2.58, "r²SCAN-D4": 2.68, "B2GP-PLYP-D3(BJ)": 2.49, "CCSD(T)": 2.43}, {"member": "e⁻ + TaF2Cl3 → TaFCl3 + F⁻", "ωB97M-V": 2.17, "PBE0-D3(BJ)": 2.23, "r²SCAN-D4": 2.44, "B2GP-PLYP-D3(BJ)": 2.27, "CCSD(T)": 2.26}], "agreement": {"margin": 0.05, "all methods": {"on_each_member's_sign": {"agree": 3, "disagree": 0}, "on_each_pair's_order": {"agree": 3, "disagree": 0}}, "PBE0-D3(BJ) against ωB97M-V": {"on_each_member's_sign": {"agree": 3, "disagree": 0}, "on_each_pair's_order": {"agree": 3, "disagree": 0}, "mean_difference": 0.197, "mean_absolute_difference_as_percent_of_the_mean_size": 7.7, "mean_absolute_difference_in_changes_between_members_as_percent_of_their_mean_size": 37.9}, "r²SCAN-D4 against ωB97M-V": {"on_each_member's_sign": {"agree": 3, "disagree": 0}, "on_each_pair's_order": {"agree": 3, "disagree": 0}, "mean_difference": 0.383, "mean_absolute_difference_as_percent_of_the_mean_size": 15.0, "mean_absolute_difference_in_changes_between_members_as_percent_of_their_mean_size": 46.0}, "B2GP-PLYP-D3(BJ) against ωB97M-V": {"on_each_member's_sign": {"agree": 3, "disagree": 0}, "on_each_pair's_order": {"agree": 3, "disagree": 0}, "mean_difference": 0.12, "mean_absolute_difference_as_percent_of_the_mean_size": 4.7, "mean_absolute_difference_in_changes_between_members_as_percent_of_their_mean_size": 18.4}, "CCSD(T) against ωB97M-V": {"on_each_member's_sign": {"agree": 3, "disagree": 0}, "on_each_pair's_order": {"agree": 3, "disagree": 0}, "mean_difference": 0.05, "mean_absolute_difference_as_percent_of_the_mean_size": 2.2, "mean_absolute_difference_in_changes_between_members_as_percent_of_their_mean_size": 11.5}}}, {"quantity": "the threshold at 0 K of dissociative ionisation, in eV", "methods_and_checks": ["A threshold is the least energy that an electron has to bring for the parts at rest, with no barrier or resonance calculated, and a negative one means that the step gives out energy. Single points in PySCF, in a triple-zeta basis with diffuse functions (quadruple zeta for CCSD(T)), on ωB97X-D3(BJ) structures, with a shared spin–orbit shift and, unless the value is vertical, zero-point energy. A member may never have been made. Each ion has the lowest form that any start reached. Other isomers weren't searched for, and may lie lower. The check that follows covers only the members that are marked as within it. On 16 measured thresholds of dissociative ionisation (of halomethanes, three hydrides and three carbonyls), ωB97M-V is off by a mean of 0.25 eV (2.1%), which passes the limit of 3% that was set beforehand, as do its trends."], "members": [{"member": "e⁻ + TaF2 → TaF⁺ + F + 2 e⁻", "note": "The methods disagree on the spin of TaF2: the doublet is lower in ωB97M-V, by up to 0.05 eV. The relaxed TaF2 is taken as the quartet in every method.", "ωB97M-V": 14.12, "PBE0-D3(BJ)": 14.1, "r²SCAN-D4": 14.29, "B2GP-PLYP-D3(BJ)": 14.18, "CCSD(T)": 14.17}, {"member": "e⁻ + TaF2Cl2 → TaFCl2⁺ + F + 2 e⁻", "ωB97M-V": 13.64, "PBE0-D3(BJ)": 13.49, "r²SCAN-D4": 13.62, "B2GP-PLYP-D3(BJ)": 13.54, "CCSD(T)": 13.56}, {"member": "e⁻ + TaF2Cl3 → TaFCl3⁺ + F + 2 e⁻", "ωB97M-V": 12.84, "PBE0-D3(BJ)": 12.67, "r²SCAN-D4": 12.84, "B2GP-PLYP-D3(BJ)": 12.76, "CCSD(T)": 12.82}], "agreement": {"margin": 0.05, "all methods": {"on_each_member's_sign": {"agree": 3, "disagree": 0}, "on_each_pair's_order": {"agree": 3, "disagree": 0}}, "PBE0-D3(BJ) against ωB97M-V": {"on_each_member's_sign": {"agree": 3, "disagree": 0}, "on_each_pair's_order": {"agree": 3, "disagree": 0}, "mean_difference": -0.113, "mean_absolute_difference_as_percent_of_the_mean_size": 0.8, "mean_absolute_difference_in_changes_between_members_as_percent_of_their_mean_size": 11.7}, "r²SCAN-D4 against ωB97M-V": {"on_each_member's_sign": {"agree": 3, "disagree": 0}, "on_each_pair's_order": {"agree": 3, "disagree": 0}, "mean_difference": 0.05, "mean_absolute_difference_as_percent_of_the_mean_size": 0.5, "mean_absolute_difference_in_changes_between_members_as_percent_of_their_mean_size": 14.8}, "B2GP-PLYP-D3(BJ) against ωB97M-V": {"on_each_member's_sign": {"agree": 3, "disagree": 0}, "on_each_pair's_order": {"agree": 3, "disagree": 0}, "mean_difference": -0.04, "mean_absolute_difference_as_percent_of_the_mean_size": 0.6, "mean_absolute_difference_in_changes_between_members_as_percent_of_their_mean_size": 12.5}, "CCSD(T) against ωB97M-V": {"on_each_member's_sign": {"agree": 3, "disagree": 0}, "on_each_pair's_order": {"agree": 3, "disagree": 0}, "mean_difference": -0.0167, "mean_absolute_difference_as_percent_of_the_mean_size": 0.4, "mean_absolute_difference_in_changes_between_members_as_percent_of_their_mean_size": 10.2}}}, {"quantity": "the threshold at 0 K of dissociative attachment, with the electron on what remains, in eV", "methods_and_checks": ["A threshold is the least energy that an electron has to bring for the parts at rest, with no barrier or resonance calculated, and a negative one means that the step gives out energy. Single points in PySCF, in a triple-zeta basis with diffuse functions (quadruple zeta for CCSD(T)), on ωB97X-D3(BJ) structures, with a shared spin–orbit shift and, unless the value is vertical, zero-point energy. A member may never have been made. Each ion has the lowest form that any start reached. Other isomers weren't searched for, and may lie lower. Thresholds of attachment aren't checked against measurements."], "members": [{"member": "e⁻ + TaF2 → TaF⁻ + F", "note": "The methods disagree on the spin of TaF2: the doublet is lower in ωB97M-V, by up to 0.05 eV. The relaxed TaF2 is taken as the quartet in every method.", "ωB97M-V": 5.83, "PBE0-D3(BJ)": 5.95, "r²SCAN-D4": 6.18, "B2GP-PLYP-D3(BJ)": 6.06, "CCSD(T)": 5.88}, {"member": "e⁻ + TaF2Cl2 → TaFCl2⁻ + F", "ωB97M-V": 4.64, "PBE0-D3(BJ)": 4.66, "r²SCAN-D4": 4.91, "B2GP-PLYP-D3(BJ)": 4.64, "CCSD(T)": 4.52}, {"member": "e⁻ + TaF2Cl3 → TaFCl3⁻ + F", "note": "In ωB97M-V, TaFCl3⁻ is a mixture of spins (⟨S²⟩ is 0.18, against 0.00 for a pure singlet), and no energy is corrected for that.", "ωB97M-V": 3.52, "PBE0-D3(BJ)": 3.7, "r²SCAN-D4": 3.97, "B2GP-PLYP-D3(BJ)": 3.77, "CCSD(T)": 3.55}], "agreement": {"margin": 0.05, "all methods": {"on_each_member's_sign": {"agree": 3, "disagree": 0}, "on_each_pair's_order": {"agree": 3, "disagree": 0}}, "PBE0-D3(BJ) against ωB97M-V": {"on_each_member's_sign": {"agree": 3, "disagree": 0}, "on_each_pair's_order": {"agree": 3, "disagree": 0}, "mean_difference": 0.107, "mean_absolute_difference_as_percent_of_the_mean_size": 2.3, "mean_absolute_difference_in_changes_between_members_as_percent_of_their_mean_size": 6.9}, "r²SCAN-D4 against ωB97M-V": {"on_each_member's_sign": {"agree": 3, "disagree": 0}, "on_each_pair's_order": {"agree": 3, "disagree": 0}, "mean_difference": 0.357, "mean_absolute_difference_as_percent_of_the_mean_size": 7.6, "mean_absolute_difference_in_changes_between_members_as_percent_of_their_mean_size": 7.8}, "B2GP-PLYP-D3(BJ) against ωB97M-V": {"on_each_member's_sign": {"agree": 3, "disagree": 0}, "on_each_pair's_order": {"agree": 3, "disagree": 0}, "mean_difference": 0.16, "mean_absolute_difference_as_percent_of_the_mean_size": 3.4, "mean_absolute_difference_in_changes_between_members_as_percent_of_their_mean_size": 10.8}, "CCSD(T) against ωB97M-V": {"on_each_member's_sign": {"agree": 3, "disagree": 0}, "on_each_pair's_order": {"agree": 3, "disagree": 0}, "mean_difference": -0.0133, "mean_absolute_difference_as_percent_of_the_mean_size": 1.4, "mean_absolute_difference_in_changes_between_members_as_percent_of_their_mean_size": 7.4}}}]}